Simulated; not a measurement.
{"formula": "C4H10Cl4MoO2", "space_group": "Cc", "property": "orbital make-up of the electronic states", "method": {"name": "r²SCAN+rVV10, with Löwdin's projections of the states", "program": "our DFT code", "known_error": "In our tests on 61 crystals, our DFT code and VASP agreed within 0.05 eV on a centre and 1 point on a share nine times in ten, but another choice of orbitals often changes a share by 10 to 60% of itself, and typically moves a centre by 0.1 eV, or by 0.3 for an early metal's d and 0.7 for a metal's p."}, "notes": ["Our DFT code projects the states on free atoms' orbitals, made orthogonal by Löwdin's method, and our own script averages over energy, so counts and shares are approximate.", "A shell's centre is the mean energy of the middle 80% of its filled states, over all its element's atoms, and its marks are the means around their 10% and 90% points. Its count includes its share of the bonds, so a formally empty shell has one too.", "What a shell has below the lowest energy that is counted, as in the 2s bands of N, O and F, is left out, so its count can be short.", "Energies are from the valence-band top, and states are counted down to −12 eV. A shell may have gaps between its marks, so its centre is a mean and needn't be a level. Weight in a distant band can pull a mark far out, and the centre too.", "The shares of the highest filled and the lowest empty state are means over any states that are degenerate with them. Those within 0.3 eV can differ, since a flatter band nearby can outweigh that state.", "The rest of the states lies in shells that aren't named, such as most elements' outer s, or in no orbital, as between the atoms. Most metals' empty p shells aren't projected on, so their neighbours' counts and shares take in part of that weight.", "The remaining notes are on the crystal's structure and ground state.", "Without a U, the gap in r²SCAN+rVV10 of a compound with moments on an open d shell can be several times too narrow.", "r²SCAN+rVV10 can choose the wrong magnetic order, or give one to a crystal that really has none."], "caution": "The crystal's structure or ground state is in some doubt; see the notes after the results.", "structure": {"cell": {"a": 8.065, "b": 11.205, "c": 11.474, "beta": 89.53}, "sites": [["Mo", "4a", 0.0022, 0.2289, 0.002], ["H", "4a", 0.0103, 0.3126, 0.4976], ["H", "4a", 0.0831, 0.1154, 0.3995], ["H", "4a", 0.1088, 0.2078, 0.5918], ["H", "4a", 0.1075, 0.467, 0.623], ["H", "4a", 0.177, 0.2411, 0.3292], ["H", "4a", 0.2119, 0.3591, 0.713], ["H", "4a", 0.2841, 0.0174, 0.8444], ["H", "4a", 0.3246, 0.48, 0.6479], ["H", "4a", 0.3897, 0.0941, 0.2604], ["H", "4a", 0.4984, 0.0147, 0.3717], ["C", "4a", 0.1243, 0.2629, 0.5137], ["C", "4a", 0.1707, 0.1889, 0.4096], ["C", "4a", 0.2223, 0.4181, 0.6376], ["C", "4a", 0.3796, 0.0513, 0.3455], ["O", "4a", 0.257, 0.3476, 0.5346], ["O", "4a", 0.3331, 0.1392, 0.4316], ["Cl", "4a", 0.1508, 0.0725, 0.081], ["Cl", "4a", 0.238, 0.3389, 0.959], ["Cl", "4a", 0.4485, 0.1752, 0.6797], ["Cl", "4a", 0.4791, 0.3584, 0.3172]], "relaxed_in": "r²SCAN+rVV10", "starting_structure": "a measured one from the Crystallography Open Database"}, "values": {"filled_shells": {"Mo 4d": {"electrons_per_atom": 4.1, "centre_eV": -3.15, "lower_mark_eV": -5.7, "upper_mark_eV": -0.1}, "H 1s": {"electrons_per_atom": 0.6, "centre_eV": -5.73, "lower_mark_eV": -9.4, "upper_mark_eV": -2.9}, "C 2p": {"electrons_per_atom": 2.8, "centre_eV": -6.16, "lower_mark_eV": -8.6, "upper_mark_eV": -3.8}, "O 2p": {"electrons_per_atom": 4.2, "centre_eV": -5.73, "lower_mark_eV": -8.8, "upper_mark_eV": -2.2}, "Cl 3p": {"electrons_per_atom": 5.4, "centre_eV": -3.01, "lower_mark_eV": -4.5, "upper_mark_eV": -1.9}}, "shares_within_0.3_eV_of_the_valence_band_top_percent": {"Mo 4d": 57, "Cl 3p": 35, "O 2p": 3, "H 1s": 1, "C 2p": 1, "the rest": 2}, "shares_within_0.3_eV_of_the_conduction_band_bottom_percent": {"Mo 4d": 63, "Cl 3p": 30, "O 2p": 3, "C 2p": 1, "the rest": 3}, "shares_of_the_highest_filled_state_percent": {"Mo 4d": 57, "Cl 3p": 36, "O 2p": 3, "H 1s": 1, "C 2p": 1, "the rest": 2}, "shares_of_the_lowest_empty_state_percent": {"Mo 4d": 64, "Cl 3p": 31, "O 2p": 2, "H 1s": 1, "the rest": 3}, "other_spins_edge_below_the_valence_band_top_eV": 1.85, "other_spins_edge_above_the_conduction_band_bottom_eV": 0.87, "top_and_bottom_have_opposite_spins": false}, "ground_state": {"method": "r²SCAN+rVV10", "program": "our DFT code", "energy_above_hull_meV_per_atom": 146, "magnetic_order": "ferromagnetic", "kind_of_order_is_decided_in_this_method": false}, "notes_on_the_results": {"notes": ["The remaining notes are on the crystal's structure and ground state.", "The magnetic order is undecided, since the lowest states are too close to rank with confidence."]}, "run_times": {"this_property": ["Our DFT code, r²SCAN+rVV10 single point with density of states (42 atoms, 75 k-points, 405-point k-mesh for the density of states, spin-polarised): 8.3 min on 16 vCPUs (Intel Xeon)."]}}